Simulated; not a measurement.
{"formula": "AcMgGeI", "space_group": "R-3m", "property": "band gap", "method": {"name": "HSE06, without phonons or spin–orbit coupling, but for the values that name the coupling", "program": "dft", "known_error": "In our tests on 150 semiconductors to which it gave 1 to 4 eV, HSE06 missed the measured gap by 0.3 eV on average, and was up to about 1 eV too narrow in ionic ones."}, "notes": ["The change that spin–orbit coupling makes to the gap is from HSE06 made self-consistent with it.", "In our tests on 16 gaps under 4 eV, HSE06 with the coupling was 0.2 eV narrower than measured on average, and it can be 1 eV narrower in an ionic crystal.", "Coordinates of k are in the reciprocal axes of the conventional cell."], "structure": {"cell": {"a": 4.581, "c": 44.294}, "sites": [["Ac", "6c", 0, 0, 0.0796], ["Mg", "6c", 0, 0, 0.3126], ["Ge", "6c", 0, 0, 0.375], ["I", "6c", 0, 0, 0.2047]], "relaxed_in": "r²SCAN+rVV10", "starting_structure": "a calculated one from the Alexandria database"}, "values": {"band_gap_eV": 1.34, "gap_type": "indirect", "valence_top_at": "Γ", "conduction_bottom_at": "zone-boundary point k = (0.5, 0, 0.5)", "least_direct_gap_eV": 1.5, "least_direct_gap_at": "zone-boundary point k = (0.5, 0, 0.5)", "band_gap_with_spin_orbit_eV": 1.28, "least_direct_gap_with_spin_orbit_eV": 1.5}, "ground_state": {"method": "r²SCAN+rVV10", "program": "dft", "energy_above_hull_meV_per_atom": 0, "band_gap_eV": 1.12, "band_gap_with_spin_orbit_eV": 1.07, "magnetic_order": "none"}, "run_times": {"this_property": ["HSE06 single point with band energies (8 atoms, 100 k-points, bands at 2 k-points): 38 s on 32 vCPUs (Intel Xeon).", "HSE06 single point with band energies (8 atoms, 16 k-points, bands at 1 k-point): 16 s on 16 vCPUs (Intel Xeon).", "HSE06+SOC single point with band energies (8 atoms, 16 k-points, bands at 1 k-point): 4.0 min on 32 vCPUs (Intel Xeon).", "Together these used 2.5 vCPU-hours."]}}